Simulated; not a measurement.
{"formula": "NiV2(NH3)2O6", "space_group": "Pnma", "property": "refractive index and optical absorption", "method": {"name": "r²SCAN+U by independent particles, moved to HSE06's gap, without excitons, local fields, phonons or spin–orbit coupling", "program": "dft", "known_error": "We have no test on magnets, and in our tests on 54 other crystals with direct gaps over 1.2 eV, it missed the refractive index measured below the gap by 3% on average."}, "notes": ["In a magnet one shift for all transitions is crude, and those within an ion's own shell, which colour many such crystals, are missing.", "The onsets share the error of HSE06's gap. In our tests on 44 magnetic insulators of 3d metals, HSE06 missed the measured gap, mostly an edge of absorption, by 0.7 eV on average, and was usually too wide.", "The remaining notes are on the crystal's structure and ground state.", "In our tests on oxides of divalent Mn or Ni, the gap in r²SCAN with a U was mostly too narrow, by up to 1.8 eV.", "r²SCAN+U can choose the wrong magnetic order, or give one to a crystal that really has none."], "caution": "The crystal's structure or ground state is in some doubt; see the notes after the results.", "structure": {"cell": {"a": 5.616, "b": 11.029, "c": 12.021}, "sites": [["Ni", "4c", 0.0091, 0.25, 0.0377], ["V", "8d", 0.1826, 0.5295, 0.1637], ["O", "8d", 0.0612, 0.0641, 0.7468], ["O", "8d", 0.1704, 0.6164, 0.053], ["O", "8d", 0.1796, 0.1157, 0.13], ["N", "4c", 0.2319, 0.25, 0.3506], ["N", "4c", 0.2814, 0.25, 0.9227], ["H", "4c", 0.0661, 0.25, 0.3844], ["H", "4c", 0.4521, 0.25, 0.9507], ["H", "8d", 0.2332, 0.6766, 0.3721], ["H", "8d", 0.237, 0.1778, 0.2981]], "relaxed_in": "r²SCAN+U (U = 2.4 eV on Ni and 1 eV on V)", "starting_structure": "a calculated one from the Materials Project"}, "values": {"refractive_index_at_long_wavelengths": 1.89, "electronic_permittivity": 3.59, "refractive_index_at_589_nm": 1.96, "refractive_index_at_589_nm_by_polarisation": {"along a": 1.83, "along b": 2.05, "along c": 1.99}, "birefringence_at_long_wavelengths": 0.196, "birefringence_at_589_nm": 0.216, "abbe_number": 17, "onset_of_direct_absorption_at_1_per_μm_eV": 3.11, "onset_above_band_gap_eV": 0.06, "onset_of_direct_absorption_at_10_per_μm_eV": 4.17, "direct_absorption_at_589_nm_per_μm": 0, "efficiency_of_an_ideal_solar_cell_0.5_μm_thick_by_direct_absorption_percent": 2.8}, "ground_state": {"method": "r²SCAN+U", "program": "dft", "energy_above_hull_meV_per_atom": 22, "magnetic_order": "ferromagnetic", "kind_of_order_is_decided_in_this_method": false}, "notes_on_the_results": {"notes": ["Every transition is moved up by 1.01 eV, which makes the least direct gap 3.05 eV, as in HSE06. That is also its band gap, to within 0.02 eV.", "The transition across r²SCAN+U's least direct gap, at Γ, is forbidden or nearly so: its Kane energy 2|p|²/m is under 0.01 eV. The first transition at that point whose mean Kane energy is 1 eV or more lies 1.26 eV higher.", "Some polarisation reaches 1 per μm at 3.07 eV, and at 3.98 eV all of them do, a spread of 0.91 eV. By axis, it is first reached at 3.98 eV along a, 3.23 eV along b and 3.07 eV along c. In between, the strongest absorption falls back to 1.3 per μm, at 3.78 eV.", "Up to 10 eV, the mean ε₂, smoothed by 0.1 eV, has peaks of 0.23 at 3.3 eV, 4.3 at 5.3 eV and 3.6 at 9.2 eV.", "Sunlight (AM1.5G) offers 1.6 mA/cm² above the band gap of 3.04 eV, of which a film 500 nm thick on a mirror, with no reflection at its front, absorbs 1.1. With only the radiative loss of a perfect absorber with that gap, a film's efficiency would be 2.8%.", "The remaining notes are on the crystal's structure and ground state.", "The magnetic order is undecided, since the lowest states are too close to rank with confidence.", "The gap depends on the order: in r²SCAN+U and on the same k-points, another state, with opposed spins and no net moment, has a gap that is 0.05 eV wider."]}, "run_times": {"this_property": ["HSE06 single point with band energies (68 atoms, 12 k-points, bands at 5 k-points, spin-polarised): 88 s on 32 vCPUs (AMD EPYC).", "r²SCAN+U single point with independent-particle optics (68 atoms, 72 k-points, 36-point k-mesh for the optics, 429 bands, k·p interpolation between the k-points, spin-polarised): 4.0 min on 16 vCPUs (AMD EPYC).", "r²SCAN+U single point with independent-particle optics (68 atoms, 72 k-points, 1 k-point for the optics, 150 empty bands, spin-polarised): 3.4 min on 16 vCPUs (AMD EPYC).", "Together these used 2.7 vCPU-hours."]}}